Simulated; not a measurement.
{"formula": "Al2O3", "space_group": "R-3c", "property": "a first look at the mean thermal expansion and, from orthorhombic up, each axis's", "method": {"name": "quasi-harmonic phonons in a learned potential, starting from the crystal as relaxed in r²SCAN", "program": "the learned potential PET-OMat", "settings": {"potential": "PET-OMat"}, "run_in": "PET-OMat", "by_quantity": ["bulk modulus: PET-OMat, Reuss's bound at 300 K, on a structure that the potential relaxed and DFT didn't", "Grüneisen parameter: PET-OMat, quasi-harmonic to first order, on a structure that the potential relaxed and DFT didn't, at 300 K", "heat capacity: PET-OMat, quasi-harmonic to first order, at constant pressure, on a structure that the potential relaxed and DFT didn't, at 300 K", "linear thermal expansion: PET-OMat, quasi-harmonic to first order, on a structure that the potential relaxed and DFT didn't, at 300 K; a mean over directions", "mean linear thermal expansion: PET-OMat, quasi-harmonic to first order, on a structure that the potential relaxed and DFT didn't; a mean over directions"], "in_general": "The potential, not DFT, relaxes the crystal, whose phonons are calculated with it pulled and pushed. Grüneisen's relation gives the expansion, at the volume of 0 K. A potential's phonons can change erratically with strain. Which axis expands most is often wrong. The potential gives the forces and stresses. Our own scripts relax the crystal and take its compliance and force constants by finite differences, phonopy interpolates those, and the scripts sum over the modes.", "caveats": ["The phonons are on a dense mesh, with the crystal pulled and pushed a little. The axes are those of its cell in R-3c, with a = 4.81 and c = 13.12 Å. The values along them are very unsure: the length of our pulls alone can part two equivalent directions by 10 × 10⁻⁶/K, as it did when hcp Zr was treated as orthorhombic. It leaves out electrons, spins, defects, melting and other changes of phase, and any anharmonicity beyond the modes' shift with strain.", "This first-order formula was chosen here over the full quasi-harmonic one because it matched measured expansions better, and this crystal may have been among those compared."]}, "structure": {"cell": {"a": 4.759, "c": 12.995}, "sites": [["Al", "12c", 0, 0, 0.1481], ["O", "18e", 0.3064, 0, 0.25]], "relaxed_in": "r²SCAN", "starting_structure": "a measured one from the Crystallography Open Database"}, "values": {"mean_linear_thermal_expansion_at_300_K_by_a_learned_potential_in_10⁻⁶/K": 6.9, "mean_linear_thermal_expansion_from_300_to_1000_K_by_a_learned_potential_in_10⁻⁶/K": 9.1, "mean_Grüneisen_parameter_at_300_K_by_a_learned_potential": 1.47, "thermal_pressure_coefficient_at_300_K_by_a_learned_potential_in_MPa/K": 4.59, "Reuss_bulk_modulus_at_300_K_by_a_learned_potential_in_GPa": "220.6 (and 231.5 at 0 K without vibrations)", "heat_capacity_at_constant_pressure_at_300_K_by_a_learned_potential_in_J/(K·mol_of_atoms)": 16.8, "thermal_expansion_along_a_at_300_K_by_a_learned_potential_in_10⁻⁶/K": 5.5, "thermal_expansion_along_b_at_300_K_by_a_learned_potential_in_10⁻⁶/K": 5.5, "thermal_expansion_along_c_at_300_K_by_a_learned_potential_in_10⁻⁶/K": 9.6}, "notes_on_the_results": {"notes": ["Thermal expansion, quasi-harmonic to first order, in the learned potential PET-OMat, which learned PBE. The potential itself relaxed the crystal, to 8.76 Å³ per atom, and every value here is for that structure, which DFT didn't relax. The phonons are on a dense mesh, with the crystal pulled and pushed a little. The axes are those of its cell in R-3c, with a = 4.81 and c = 13.12 Å. The values along them are very unsure: the length of our pulls alone can part two equivalent directions by 10 × 10⁻⁶/K, as it did when hcp Zr was treated as orthorhombic. It leaves out electrons, spins, defects, melting and other changes of phase, and any anharmonicity beyond the modes' shift with strain.", "At 300 K the mean linear coefficient is 6.9 × 10⁻⁶/K: 5.5 across c and 9.6 along c. The mean coefficient is 1.2 at 100 K, 4.6 at 200 K, 8.1 at 400 K, 8.8 at 500 K, 9.5 at 700 K, 10.0 at 1000 K and 10.1 at 1300 K, and averages 9.1 from 300 to 1000 K. The modes and the stiffness are kept as at 0 K, so a real crystal's coefficient usually rises further when hot.", "At 300 K the coefficient is the mean Grüneisen parameter, 1.47, times the heat capacity, 3.12 J/(K cm³), over three times the bulk modulus, 222.9 GPa by Reuss's bound, all at the volume that zero-point motion gives at 0 K. The first two multiply to the thermal pressure coefficient, by which the pressure rises at fixed volume: 4.59 MPa/K.", "The lowest third of the modes, at 295 cm⁻¹ on average and with 57% of their kinetic energy on Al, have a Grüneisen parameter of 1.39, and add 2.7 × 10⁻⁶/K to the mean coefficient. For the middle third (458 cm⁻¹, 61% on O) those are 1.52 and 2.4, and for the highest (650 cm⁻¹, 76% on O) 1.56 and 1.7.", "If the cell were held, the thermal pressure would grow by 4.19 across c and 5.31 along c, in MPa/K. The compliances that turn that into strain, at the volume of 0 K, are S₁₁ + S₁₂ = 1.90, S₁₃ = −0.47 and S₃₃ = 2.55 per TPa.", "Zero-point motion changes the static crystal's volume by +1.04%, and warming to 300 K by a further +0.27%. That takes the bulk modulus from the static crystal's 231.5 GPa to 220.6. The heat capacity at 300 K is 16.6 J/(K·mol of atoms) at constant volume, and 16.8 at constant pressure."]}, "run_times": {"this_calculation": ["The learned potential PET-OMat, relaxation (10 atoms): 10 s on 4 vCPUs (AMD EPYC).", "The learned potential PET-OMat, relaxation, and quasi-harmonic phonons in supercells (10-atom unit cell): 68 s on 4 vCPUs (AMD EPYC).", "Together these used 5.2 vCPU-minutes."]}}